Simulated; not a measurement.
{"formula": "Y5Te5Se2", "space_group": "C2/m", "property": "optical response and colour of a metal", "method": {"name": "r²SCAN+rVV10", "program": "dft", "known_error": "In our tests on 21 metals, its reflectance near 633 nm missed the measured one by 4 percentage points in the median, but by 19 to 28 in copper, TiN and AuAl₂, and in an earlier test by 38 in VN."}, "notes": ["The spectrum is that of independent particles, without local fields or spin–orbit coupling. The free electrons' damping isn't calculated, but taken as 0.1 eV. The transitions between bands are smeared by 0.1 eV, and their lifetimes, which would smooth peaks and dips, are left out.", "A reflectance is a flat surface's at normal incidence, and the colour is that of its mirror reflection in daylight. They and ε are means over polarisations. The film is free-standing and has that mean ε, and the sunlight is AM1.5G. The sphere is far smaller than the wavelength, and a value for a range is a mean over photon energy.", "The lowest plasmon is taken as the first energy at which ε₁ rises through zero with an ε₂ under 2, or under 5 if that zero is sharp. The strongest peak of energy loss can lie far higher. Over 8 eV ε₁ often grazes zero, so the plasmon can be many eV wide, and another zero could have counted. Its energy hasn't been tested against measurement."], "structure": {"cell": {"a": 14.055, "b": 4.185, "c": 12.671, "beta": 105.61}, "sites": [["Y", "2a", 0, 0, 0], ["Y", "4i", 0.109, 0, 0.4093], ["Y", "4i", 0.3154, 0, 0.1938], ["Te", "2d", 0, 0.5, 0.5], ["Te", "4i", 0.2525, 0, 0.6468], ["Te", "4i", 0.3369, 0, 0.9476], ["Se", "4i", 0.0383, 0, 0.7904]], "relaxed_in": "r²SCAN+rVV10", "starting_structure": "a calculated one from the Alexandria database"}, "values": {"unscreened_plasma_energy_of_free_electrons_eV": 1.87, "least_unscreened_plasma_energy_over_polarisations_eV": 0.96, "polarisation_of_plasmon_and_onset": "in the direction in which the crystal conducts best", "lowest_plasmon_eV": 16.01, "interband_onset_eV": null, "reflectance_percent": {"450 nm": 36, "550 nm": 27, "633 nm": 24, "650 nm": 24}, "permittivity_at_633_nm": {"ε1": 8.4, "ε2": 1.2}, "interband_ε2": {"0.5 eV": 4.8, "0.75 eV": 4.4, "1 eV": 4.7, "1.25 eV": 3.3, "1.5 eV": 1.7, "2 eV": 1.1, "3 eV": 7.5, "5 eV": 9.5}, "colour_CIELAB": {"L*": 59, "a*": 0, "b*": -11, "C*": 11}, "sunlight_absorbed_by_an_opaque_piece_percent": 73, "daylight_through_a_10_nm_film_percent": 71, "width_of_hyperbolic_range_eV": 0.4, "absorption_of_a_small_sphere_in_water_um2_per_um3": {"400 to 700 nm": 3.5, "700 to 1350 nm": 4.2}, "mean_interband_ε2_from_800_to_2500_nm": 3.8}, "ground_state": {"method": "r²SCAN+rVV10", "program": "dft", "energy_above_hull_meV_per_atom": 33, "magnetic_order": "none"}, "notes_on_the_results": {"notes": ["The free electrons' plasma energy is 1.87 eV (2.7 along b, 1.5 at 12° from a and 1.0 at 28° from c). The plasmon is given for light polarised in the direction in which the crystal conducts best. That polarisation's ε₁ first rises through zero at 0.83 eV, but with an ε₂ of 2.6 that is too damped to count as a plasmon. With such a loss a zero counts only if its width is under a fifth of its energy, and this one's width is 0.18 eV, which depends on the assumed damping. The lowest zero that is sharp, or has little loss, is the plasmon at 16.01 eV.", "Up to 8 eV, the mean ε₂ of the transitions between bands has a local peak of 11 at 4.1 eV. For light polarised in the direction in which the crystal conducts best, the ε₂ of the transitions between bands is already over 1 at 0.3 eV, the lowest energy that is looked at, so no onset is given. A clear window, in which it stays under 1 just above the plasmon, is looked for only where the plasmon lies under 5 eV.", "At 633 nm, depending on the polarisation, the reflectance runs from 22 to 26%, a contrast of 4 points.", "Between 0.5 and 5 eV, a small sphere of it in water absorbs with its most prominent peak at 0.73 eV, where its cross-section for each volume is 12 μm² per μm³ and ε is −3.5 + 2.8i for the polarisation that absorbs most. By 5 eV that cross-section has risen further, to 44. The sphere's plasmon needs ε₁ near −3.5 and a small ε₂.", "From 0.35 eV to 0.75 eV the crystal is hyperbolic: ε₁ is negative for one polarisation and positive for another, and in both larger in size than ε₂. The loss matters least at 0.64 eV, where ε is −8.0 + 3.6i along b and 11 + 5.3i at 6° from a. Its lower end is set by the positive ε₁, and just beyond it ε is 5.5 + 6.2i at 45° from c. Its upper end is set by the negative ε₁, and just beyond it ε is −2.3 + 2.6i along b."]}, "run_times": {"this_property": ["r²SCAN+rVV10 single point with independent-particle optics (12 atoms, 180 k-points, 90-point k-mesh for the optics, 207 bands, k·p interpolation between the k-points): 63 s on 16 vCPUs (Intel Xeon)."]}}